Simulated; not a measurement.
{"formula": "Sr2Ca2Mg3", "space_group": "Cmmm", "property": "plasma frequency and Fermi velocity", "method": {"name": "r²SCAN", "program": "The DFT code and BoltzTraP2 26.3.1", "known_error": "In our tests on 28 metals, its plasma frequencies missed the measured ones by 13% in the median and were mostly too high, most of all in the magnets Fe and FeSn, at 1.7 and 2.6 times the measured."}, "notes": ["BoltzTraP2 interpolated the bands from 2499 irreducible k-points. The sums over the Fermi surface are at 300 K, without spin–orbit coupling. The plasma frequency is Drude's, unscreened. All electrons are taken to have one mean free path λ, which isn't calculated. Correlations that make electrons heavier are left out."], "structure": {"cell": {"a": 4.126, "b": 31.962, "c": 3.913}, "sites": [["Sr", "4i", 0, 0.0691, 0], ["Ca", "4i", 0, 0.199, 0], ["Mg", "2c", 0.5, 0, 0.5], ["Mg", "4j", 0, 0.3614, 0.5]], "relaxed_in": "r²SCAN", "starting_structure": "a calculated one from the Alexandria database"}, "values": {"plasma_frequency_eV": 4.25, "rms_fermi_velocity_1e5_m_per_s": 5.65, "resistivity_times_mean_free_path_1e-16_ohm_m2": 16.9, "lowest_plasma_frequency_eV": 4.17, "highest_plasma_frequency_eV": 4.31, "resistivity_times_mean_free_path_along_best_axis_1e-16_ohm_m2": 16.6, "resistivity_times_mean_free_path_along_worst_axis_1e-16_ohm_m2": 17.5}, "ground_state": {"method": "r²SCAN", "program": "dft", "energy_above_hull_meV_per_atom": 91, "magnetic_order": "none"}, "notes_on_the_results": {"notes": ["The plasma frequency is 4.31 eV along a, 4.29 along b and 4.17 along c, with a root mean square of 4.25. On their own k-mesh, these sums have 0.80 states per eV and atom at the Fermi level.", "The resistivity times λ is 16.6 × 10⁻¹⁶ Ω m² along a, 16.7 along b and 17.5 along c, with a harmonic mean of 16.9."]}, "run_times": {"this_property": ["r²SCAN single point with band energies (7 atoms, 180 k-points, bands at 65 k-points): 25 s on 4 vCPUs (AMD EPYC).", "r²SCAN single point with band energies, 8 runs (7 atoms, 180 k-points): from 9 s (bands at 378 k-points) to 27 s (bands at 2,499 k-points) on 16 vCPUs (AMD EPYC), summing to 2.1 min.", "BoltzTraP2, band interpolation and Boltzmann transport, 5 runs (7 atoms): from 7 s (6 bands, 65 irreducible k-points) to 45 s (7 bands, 2,499 irreducible k-points) on 4 vCPUs (AMD EPYC), summing to 80 s.", "Together these used 40 vCPU-minutes."]}}